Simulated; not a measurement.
{"formula": "YHfPd4Al2", "space_group": "P-6m2", "property": "phonon-limited electrical resistivity", "method": {"name": "Harmonic phonons and their coupling to the electrons by linear response in r²SCAN, without spin–orbit coupling, and then the Boltzmann equation, whose result our own script scales to the converged plasma energy", "program": "dft", "known_error": "In our tests it gave 0.35 to 1.6 times the measured resistivities of 37 compounds, and typically 0.85 times."}, "notes": ["The mesh of phonons stands for a supercell 13 Å wide. The electrons' smearing of 0.4 eV, with which the phonons were calculated, can hide a weak charge-density wave. For the sums over the Fermi surface, the phonons and their coupling were interpolated onto a much denser mesh.", "The resistivity that is given without an axis is the inverse of the conductivity's mean over directions, the mean free path is a mean too, and the plasma energy a root mean square.", "The wire is a square one along the best of three directions at right angles, whose walls scatter every electron diffusely. Wires in other directions may differ: in our two tests on cubic metals, they gave up to 7% more in NiAl, and about twice as much in ReO₃.", "In our tests on 20 superconductors, λ in r²SCAN was typically 1.5 times the value inferred from experiment."], "caution": "Some of these results are doubtful; see the notes after them.", "values": {"resistivity_300K_microohm_cm": 21, "resistivity_by_axis_300K_microohm_cm": {"a": 17, "c": 42}, "resistivity_rise_300K_percent_per_K": 0.36, "resistivity_77K_microohm_cm": 3.6, "resistivity_of_8nm_wire_along_best_of_three_axes_300K_microohm_cm": 26, "current_weighted_mean_free_path_300K_nm": 6.2, "drude_lifetime_300K_fs": 10, "electronic_thermal_conductivity_by_wiedemann_franz_300K_W_per_m_K": 35, "plasma_energy_eV": 4.7, "plasma_energy_by_axis_eV": {"a": 5.3, "c": 3.3}, "root_mean_square_fermi_speed_1e6_m_per_s": 0.52, "states_of_both_spins_at_fermi_level_per_eV_per_atom": 0.56, "electron_phonon_coupling_lambda": 0.39, "transport_electron_phonon_coupling": 0.41, "phonon_energy_below_which_half_of_the_transport_coupling_lies_meV": 15, "phonon_energy_below_which_half_of_the_resistivity_at_77K_lies_meV": 13}, "structure": {"cell": {"a": 4.301, "c": 8.879}, "sites": [["Y", "1a", 0, 0, 0], ["Hf", "1d", "1/3", "2/3", 0.5], ["Pd", "2g", 0, 0, 0.344], ["Pd", "2h", "1/3", "2/3", 0.1798], ["Al", "2i", "2/3", "1/3", 0.2626]], "relaxed_in": "r²SCAN", "starting_structure": "a calculated one from the Open Quantum Materials Database"}, "ground_state": {"method": "r²SCAN", "program": "dft", "energy_above_hull_meV_per_atom": 11, "magnetic_order": "none"}, "notes_on_the_results": {"notes": ["In μΩ cm, the resistivity is 1207 times the transport coupling, λ_tr, over the square of the plasma energy in eV, times 0.96 for how fully 300 K excites the phonons, and times 1.01 for the rest: the current favours the states that scatter least, and the bands change within kT of the Fermi level. The rise with temperature and the value at 77 K are by Ziman's formula, which at 77 K lay 10 to 80% above the full Boltzmann equation in our tests.", "The mean free path isn't scaled to the converged plasma energy, and its convergence with the mesh for the Fermi surface wasn't checked. With an eighth of the points on the mesh for the Fermi surface, the resistivity comes out within 1%, and the wire's differs by under 1%. The full mesh's density of states is within 3% of the converged one. The phonons' own mesh wasn't refined. At q = (0.5, 0, 0) and q = (0.5, 0, 0.5) in the reciprocal axes of the cell that is given, where a distortion would double the primitive cell, the phonons are merely interpolated, so an instability there could be missed."]}, "run_times": {"this_property": ["r²SCAN single point, 2 runs (8 atoms): 7 s (81 k-points) and 27 s (864 k-points) on 4 vCPUs (Intel Xeon).", "r²SCAN relaxation (8 atoms, 405 k-points, 2 steps): 19 s on 4 vCPUs (Intel Xeon).", "r²SCAN DFPT electron–phonon coupling with its ground state, Boltzmann resistivity and Eliashberg equations (8 atoms, 486 k-points, 18-point q-mesh, 9,216-point fine k- and q-mesh): 17 min on 60 vCPUs (Intel Xeon).", "Together these used 17 vCPU-hours."]}}